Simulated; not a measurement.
{"formula": "Fe5(PO4)2(P2O7)2", "space_group": "P2_1", "property": "band gap", "method": {"name": "HSE06, without phonons or spin–orbit coupling", "program": "dft", "known_error": "In our tests on 44 magnetic insulators of 3d metals, HSE06 missed the measured gap, mostly an edge of absorption, by 0.7 eV on average, and was usually too wide."}, "notes": ["HSE06 can hold up moments and open a false gap in a compound that is really a metal, as many with one d electron or a mixed valence are.", "Coordinates of k are in the reciprocal axes of the conventional cell.", "The remaining notes are on the crystal's structure and ground state.", "r²SCAN+U can choose the wrong magnetic order, or give one to a crystal that really has none.", "With a U, an order of the d orbitals can distort a crystal far more than it really does."], "structure": {"cell": {"a": 10.44, "b": 6.799, "c": 12.436, "beta": 105.37}, "sites": [["Fe", "2a", 0.0451, 0, 0.1406], ["Fe", "2a", 0.0507, 0.7037, 0.3327], ["Fe", "2a", 0.2598, 0.7128, 0.002], ["Fe", "2a", 0.4488, 0.7215, 0.6708], ["Fe", "2a", 0.4499, 0.4364, 0.8593], ["P", "2a", 0.0254, 0.4617, 0.0847], ["P", "2a", 0.1486, 0.9003, 0.5817], ["P", "2a", 0.1686, 0.5924, 0.7406], ["P", "2a", 0.3285, 0.8434, 0.2582], ["P", "2a", 0.3507, 0.5329, 0.4178], ["P", "2a", 0.4687, 0.9688, 0.9088], ["O", "2a", 0.0194, 0.632, 0.1619], ["O", "2a", 0.0673, 0.4352, 0.7557], ["O", "2a", 0.0779, 0.2747, 0.1484], ["O", "2a", 0.0917, 0.0739, 0.6302], ["O", "2a", 0.094, 0.7077, 0.6317], ["O", "2a", 0.0937, 0.8824, 0.4572], ["O", "2a", 0.1083, 0.5135, 0.9998], ["O", "2a", 0.1106, 0.9251, 0.0058], ["O", "2a", 0.1904, 0.7301, 0.8394], ["O", "2a", 0.1925, 0.9214, 0.2662], ["O", "2a", 0.199, 0.5289, 0.379], ["O", "2a", 0.2953, 0.5102, 0.7221], ["O", "2a", 0.2988, 0.8971, 0.6198], ["O", "2a", 0.3065, 0.6968, 0.164], ["O", "2a", 0.3879, 0.9193, 0.9956], ["O", "2a", 0.3911, 0.5023, 0.0058], ["O", "2a", 0.3945, 0.7376, 0.3717], ["O", "2a", 0.4057, 0.5476, 0.542], ["O", "2a", 0.4113, 0.369, 0.3655], ["O", "2a", 0.4167, 0.1503, 0.843], ["O", "2a", 0.4241, 0.0046, 0.2466], ["O", "2a", 0.4725, 0.7896, 0.8352]], "relaxed_in": "r²SCAN+U (U = 2.5 eV on Fe)", "starting_structure": "a calculated one from the Materials Project"}, "values": {"band_gap_eV": 1.04, "gap_type": "direct", "valence_top_at": "zone-boundary point k = (0.5, 0, −0.5)", "conduction_bottom_at": "zone-boundary point k = (0.5, 0, −0.5)", "least_direct_gap_eV": 1.04, "sizes_of_the_largest_moments_within_atomic_spheres_μB": {"Fe": 4.05, "O": 0.12}}, "ground_state": {"method": "r²SCAN+U", "program": "dft", "energy_above_hull_meV_per_atom": 19, "band_gap_eV": 0.56, "magnetic_order": "ferrimagnetic"}, "notes_on_the_results": {"notes": ["Both edges belong to the minority spin.", "The conduction bands are as low at the zone-boundary point k = (0, 0.5, 0), to within 0.01 eV.", "The remaining notes are on the crystal's structure and ground state.", "The crystal's relaxation began in space group P2_1/c with 66 atoms in the primitive cell, and didn't keep that symmetry."]}, "run_times": {"this_property": ["HSE06 single point with band energies, 2 runs (66 atoms, 9 k-points, bands at 7 k-points, spin-polarised): 6.0 to 7.4 min each on 32 vCPUs (Intel Xeon).", "PBEsol+U single point, 2 runs (66 atoms, 9 k-points, spin-polarised): 26 to 31 s each on 16 vCPUs (Intel Xeon).", "PBEsol+U search for the lowest filling of the orbitals (66 atoms, 9 k-points, spin-polarised, light settings): 2.0 min on 16 vCPUs (AMD EPYC).", "Together these used 7.9 vCPU-hours."]}}